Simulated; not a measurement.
{"formula": "V6AuGe", "space_group": "Pm-3", "property": "optical response and colour of a metal", "method": {"name": "r²SCAN", "program": "dft", "known_error": "In our tests on 21 metals, its reflectance near 633 nm missed the measured one by 4 percentage points in the median, but by 19 to 28 in copper, TiN and AuAl₂, and in an earlier test by 38 in VN."}, "notes": ["The spectrum is that of independent particles, without local fields or spin–orbit coupling. The free electrons' damping isn't calculated, but taken as 0.1 eV. The transitions between bands are smeared by 0.1 eV, and their lifetimes, which would smooth peaks and dips, are left out.", "A reflectance is a flat surface's at normal incidence, and the colour is that of its mirror reflection in daylight. They and ε are means over polarisations. The film is free-standing and has that mean ε, and the sunlight is AM1.5G. The sphere is far smaller than the wavelength, and a value for a range is a mean over photon energy.", "These are the figures of the magnetic order that is given, and can change much with that order. The plasma energy and colour can be far off if the moments are false. Its magnetic order, with its orbitals, has less symmetry than the structure, and so adds to any difference between polarisations. Domains, or warmth, would average that part out.", "The lowest plasmon is taken as the first energy at which ε₁ rises through zero with an ε₂ under 2, or under 5 if that zero is sharp. The strongest peak of energy loss can lie far higher. Over 8 eV ε₁ often grazes zero, so the plasmon can be many eV wide, and another zero could have counted. Its energy hasn't been tested against measurement.", "The remaining notes are on the crystal's structure and ground state.", "r²SCAN can give a metal moments that are too large, or that the real one lacks, and can choose the wrong order."], "caution": "The crystal's structure or ground state is in some doubt; see the notes after the results.", "values": {"unscreened_plasma_energy_of_free_electrons_eV": 1.82, "polarisation_of_plasmon_and_onset": "in the direction in which the crystal conducts best", "lowest_plasmon_eV": 17.85, "interband_onset_eV": null, "reflectance_percent": {"450 nm": 58, "550 nm": 60, "633 nm": 60, "650 nm": 59}, "permittivity_at_633_nm": {"ε1": 1.5, "ε2": 31}, "interband_ε2": {"0.5 eV": 73, "0.75 eV": 56, "1 eV": 42, "1.25 eV": 44, "1.5 eV": 42, "2 eV": 30, "3 eV": 19, "5 eV": 8.7}, "colour_CIELAB": {"L*": 81, "a*": -1, "b*": 2, "C*": 2}, "sunlight_absorbed_by_an_opaque_piece_percent": 39, "daylight_through_a_10_nm_film_percent": 15, "width_of_hyperbolic_range_eV": null, "absorption_of_a_small_sphere_in_water_um2_per_um3": {"400 to 700 nm": 11, "700 to 1350 nm": 3.4}, "mean_interband_ε2_from_800_to_2500_nm": 48}, "structure": {"cell": {"a": 4.839}, "sites": [["V", "6f", 0.2536, 0, 0.5], ["Au", "1a", 0, 0, 0], ["Ge", "1b", 0.5, 0.5, 0.5]], "relaxed_in": "r²SCAN", "starting_structure": "a calculated one, made by putting other elements into a structure from the Materials Project or the Crystallography Open Database and relaxing it with the learned potential PET-OMat"}, "ground_state": {"method": "r²SCAN", "program": "dft", "energy_above_hull_meV_per_atom": 17, "magnetic_order": "antiferromagnetic"}, "notes_on_the_results": {"notes": ["The free electrons' plasma energy is 1.82 eV (2.0 at 55° from a, 1.7 at 45° from c and 1.7 at 35° from a). The plasmon is given for light polarised in the direction in which the crystal conducts best. That polarisation's ε₁ first rises through zero at 0.61 eV, but with an ε₂ of 57 that is too damped to count as a plasmon. The lowest zero that is sharp, or has little loss, is the plasmon at 17.85 eV.", "For light polarised in the direction in which the crystal conducts best, the ε₂ of the transitions between bands is already over 1 at 0.3 eV, the lowest energy that is looked at, so no onset is given. A clear window, in which it stays under 1 just above the plasmon, is looked for only where the plasmon lies under 5 eV.", "At 633 nm, depending on the polarisation, the reflectance runs from 56 to 61%, a contrast of 5 points.", "The absorption of a small sphere of it in water has no strong, clear peak between 0.5 and 5 eV, but rises to 61 μm² per μm³ by 5 eV. The sphere's plasmon needs ε₁ near −3.5 and a small ε₂.", "From 1.98 eV to 2.64 eV, ε₁ is negative for one polarisation and positive for another, and that is the widest of several such stretches. But to count as hyperbolic it has to be larger in size than ε₂ in both, and no such range is 0.05 eV wide. Within that stretch it comes nearest at 2.23 eV, where ε is −2.5 + 29i at 45° from c and 2.2 + 27i at 55° from a.", "The order of its spins splits polarisations that the structure makes alike, so its contrast between polarisations and any hyperbolic range may owe something to that order, and aren't given as values.", "The remaining notes are on the crystal's structure and ground state.", "In its magnetic order, a distortion strains the crystal by up to 1.0% and shifts atoms by up to 0.04 Å, which is averaged out in the structure that is given."]}, "run_times": {"this_property": ["r²SCAN single point with independent-particle optics (8 atoms, 864 k-points, 66 empty bands, k·p interpolation between the k-points, spin-polarised): 45 min on 16 vCPUs (AMD EPYC)."]}}